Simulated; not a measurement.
{"formula": "C24H24FeN6O2Se2", "space_group": "P-1", "property": "effective masses", "method": {"name": "r²SCAN+rVV10 without spin–orbit coupling or phonons, as the bare bands' conductivity masses, averaged over each edge's carriers at 300 K", "program": "The DFT code and BoltzTraP2 26.3.1"}, "notes": ["A carrier's mass is the harmonic mean over directions.", "The distance to the next band is the least at one k-point, among the states within 0.1 eV of the edge.", "A density-of-states mass is that of one band with both spins which would hold as many carriers.", "The moments are held in their order, which a real crystal may have lost at 300 K. Another order, even of nearly the same energy, can halve or double a heavy mass.", "Values are capped at 50 mₑ. A heavier mass is only rough, and the interpolation's noise can make it far too light.", "Coordinates of k are in the reciprocal axes of the conventional cell.", "The remaining notes are on the crystal's structure and ground state.", "Without a U, the gap in r²SCAN+rVV10 of a compound with moments on an open d shell can be several times too narrow.", "r²SCAN+rVV10 can choose the wrong magnetic order, or give one to a crystal that really has none."], "caution": "Some of these results are doubtful; see the notes after them.", "values": {"electron_mass_mₑ": 4.3, "electron_masses_by_direction_mₑ": {"at 18° from [1−10]": 2.1, "at 15° from [101]": 6.2, "at 3° from [11−1]": 15}, "electron_density_of_states_mass_mₑ": 3.9, "effective_density_of_conduction_states_at_300_K_per_cm3": 1.9e+20, "conduction_bottom_at": "near k = (0.34, 0.34, −0.25)", "distance_to_the_next_conduction_band_of_its_spin_eV": 0.05, "distance_to_the_conduction_bottom_of_the_other_spin_eV": 0.07, "hole_mass_mₑ": 19, "hole_masses_by_direction_mₑ": {"at 10° from the normal to the ac plane": 8.6, "at 14° from [101]": 27, "at 14° from [10−1]": "over 50"}, "hole_density_of_states_mass_mₑ": 6.0, "effective_density_of_valence_states_at_300_K_per_cm3": 3.7e+20, "valence_top_at": "zone-boundary point k = (0, 0.5, 0)", "distance_to_the_next_valence_band_of_its_spin_eV": 1.74, "distance_to_the_valence_top_of_the_other_spin_eV": 1.56}, "structure": {"cell": {"a": 8.467, "b": 8.696, "c": 9.03, "alpha": 93.65, "beta": 111.52, "gamma": 97.17}, "sites": [["N", "2i", 0.0594, 0.7511, 0.3842], ["N", "2i", 0.1591, 0.8346, 0.056], ["N", "2i", 0.1858, 0.1582, 0.2145], ["H", "2i", 0.0297, 0.3254, 0.1868], ["H", "2i", 0.0529, 0.1471, 0.7592], ["H", "2i", 0.0509, 0.5738, 0.2191], ["H", "2i", 0.0834, 0.9205, 0.5663], ["H", "2i", 0.2586, 0.7814, 0.7845], ["H", "2i", 0.3337, 0.1359, 0.7814], ["H", "2i", 0.3296, 0.5258, 0.7157], ["H", "2i", 0.3392, 0.2446, 0.9569], ["H", "2i", 0.36, 0.0048, 0.2621], ["H", "2i", 0.365, 0.0452, 0.9593], ["H", "2i", 0.4756, 0.3901, 0.6254], ["H", "2i", 0.4479, 0.8514, 0.4718], ["Fe", "1a", 0, 0, 0], ["C", "2i", 0.0994, 0.6142, 0.3461], ["C", "2i", 0.1178, 0.8092, 0.5387], ["C", "2i", 0.1467, 0.2905, 0.2657], ["C", "2i", 0.1985, 0.5272, 0.4601], ["C", "2i", 0.216, 0.7317, 0.6606], ["C", "2i", 0.2231, 0.7219, 0.0566], ["C", "2i", 0.2454, 0.38, 0.4124], ["C", "2i", 0.2556, 0.5889, 0.621], ["C", "2i", 0.2982, 0.1299, 0.8862], ["C", "2i", 0.3305, 0.1105, 0.3089], ["C", "2i", 0.3926, 0.326, 0.5103], ["C", "2i", 0.4355, 0.1903, 0.4569], ["O", "2i", 0.1185, 0.0791, 0.8388], ["Se", "2i", 0.3145, 0.5509, 0.0493]], "relaxed_in": "r²SCAN+rVV10", "starting_structure": "a measured one from the Crystallography Open Database"}, "ground_state": {"method": "r²SCAN+rVV10", "program": "dft", "energy_above_hull_meV_per_atom": 230, "magnetic_order": "ferromagnetic", "kind_of_order_is_decided_in_this_method": false}, "notes_on_the_results": {"notes": ["Holes, whose edge lies at the zone-boundary point k = (0, 0.5, 0): 8.61 mₑ at 10° from the normal to the ac plane, 27.0 at 14° from [101] and 120 at 14° from [10−1], with a harmonic mean of 18.5. Their density-of-states mass, that of one band with both spins which would hold as many carriers as all their valleys do, is 6.00 mₑ. At the edge's own wavevector, the next band of its spin lies 1.91 eV lower. Among the states within 0.1 eV of the edge, that vertical distance falls to about 1.74 eV. The other spin's edge lies about 1.56 eV lower.", "The gap of these bands, 0.77 eV, is well under HSE06's, 2.36, but HSE06 can overstate the gaps of such compounds, so either may be the nearer.", "The remaining notes are on the crystal's structure and ground state.", "Its volume ends 5% smaller than in the measured structure from which it began. The calculation leaves out thermal and zero-point expansion.", "The magnetic order is undecided, since the lowest states are too close to rank with confidence. The spins lie 8.5 Å or more apart and hardly couple, so they would be paramagnetic at all but the lowest temperatures."], "on_the_method": {"known_error": "We have no test on magnets or on crystals of molecules or on bands as narrow as its electrons' and holes', whose masses depend strongly on the functional, and whose real carriers often hop as small polarons."}}, "run_times": {"this_property": ["r²SCAN+rVV10 single point with band energies, 6 runs (59 atoms, 72 k-points, spin-polarised): from 2.1 min (bands at 51 k-points) to 6.3 min (bands at 320 k-points) on 16 vCPUs (Intel Xeon), summing to 26 min.", "BoltzTraP2, band interpolation and Boltzmann transport (59 atoms, 7 bands, 337 irreducible k-points): 5 s on 4 vCPUs (AMD EPYC).", "Together these used 6.9 vCPU-hours."]}}